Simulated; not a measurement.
{"formula": "Rb3Mg2Cl7", "space_group": "I4/mmm", "property": "orbital make-up of the electronic states", "method": {"name": "r²SCAN+rVV10, with Löwdin's projections of the states", "program": "our DFT code", "known_error": "In our tests on 61 crystals, our DFT code and VASP agreed within 0.05 eV on a centre and 1 point on a share nine times in ten, but another choice of orbitals often changes a share by 10 to 60% of itself, and typically moves a centre by 0.1 eV, or by 0.3 for an early metal's d and 0.7 for a metal's p."}, "notes": ["Our DFT code projects the states on free atoms' orbitals, made orthogonal by Löwdin's method, and our own script averages over energy, so counts and shares are approximate.", "A shell's centre is the mean energy of the middle 80% of its filled states, over all its element's atoms, and its marks are the means around their 10% and 90% points. Its count includes its share of the bonds, so a formally empty shell has one too.", "Energies are from the valence-band top, and states are counted down to −17 eV. A shell may have gaps between its marks, so its centre is a mean and needn't be a level. Weight in a distant band can pull a mark far out, and the centre too.", "The shares of the highest filled and the lowest empty state are means over any states that are degenerate with them. Those within 0.3 eV can differ, since a flatter band nearby can outweigh that state.", "These states are calculated without spin–orbit coupling, which would split Rb 4p.", "The remaining notes are on the crystal's structure and ground state.", "The gap of a halide in r²SCAN+rVV10 is typically 25 to 35% too narrow, by our tests."], "caution": "Some of these results are doubtful; see the notes after them.", "values": {"filled_shells": {"Rb 4p": {"electrons_per_atom": 6.0, "centre_eV": -8.48, "lower_mark_eV": -8.6, "upper_mark_eV": -8.4}, "Cl 3p": {"electrons_per_atom": 5.8, "centre_eV": -1.25, "lower_mark_eV": -2.8, "upper_mark_eV": -0.3}}, "shares_within_0.3_eV_of_the_valence_band_top_percent": {"Cl 3p": 99, "the rest": 1}, "shares_within_0.3_eV_of_the_conduction_band_bottom_percent": {"Cl 3p": 3, "the rest": 97}, "shares_of_the_highest_filled_state_percent": {"Cl 3p": 100}, "shares_of_the_lowest_empty_state_percent": {"Cl 3p": 1, "the rest": 99}}, "structure": {"cell": {"a": 4.964, "c": 25.958}, "sites": [["Rb", "2a", 0, 0, 0], ["Rb", "4e", 0, 0, 0.1826], ["Mg", "4e", 0, 0, 0.4026], ["Cl", "2b", 0, 0, 0.5], ["Cl", "4e", 0, 0, 0.3074], ["Cl", "8g", 0, 0.5, 0.0945]], "relaxed_in": "r²SCAN+rVV10", "starting_structure": "a calculated one, made by putting other elements into a structure from the Materials Project or the Crystallography Open Database and relaxing it with the learned potential PET-OMat"}, "ground_state": {"method": "r²SCAN+rVV10", "program": "our DFT code", "energy_above_hull_meV_per_atom": 0, "magnetic_order": "none"}, "notes_on_the_results": {"notes": ["The highest energy at which Rb 4p holds most of the states is −8.32 eV, and the next band begins 3.90 eV above that.", "The rest of the states lies in shells that aren't named, such as most elements' outer s, or in no orbital, as between the atoms. At the conduction-band bottom it is so large that the named shells are a poor description. Most metals' empty p shells aren't projected on, so their neighbours' counts and shares take in part of that weight."]}, "run_times": {"this_property": ["Our DFT code, r²SCAN+rVV10 single point with density of states (12 atoms, 5×5×5 k-mesh, 12×12×12 k-mesh for the density of states): 28 s on 16 vCPUs (Intel Xeon)."]}}